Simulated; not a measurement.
{"formula": "SrPbO3", "space_group": "Pnma", "property": "relaxed structure and ground state", "method": {"name": "r²SCAN+D4", "program": "dft", "in_general": "The crystal is relaxed with density functional theory in a plane-wave PAW code, using r²SCAN+D4, with spin. That is r²SCAN, a meta-GGA functional, with the D4 correction for dispersion forces. DFT starts from a learned potential's guess (PET-MAD or PET-OMat) where that lies near the starting structure, and from the starting structure too where the guess goes far. A few collinear magnetic orders are tried wherever a moment survives, and the relaxation keeps the starting symmetry unless such an order lowers it. All this is at 0 K, for perfectly ordered crystals, without zero-point energy, spin–orbit coupling or a Hubbard U. D4 adds an attraction between pairs of atoms, whose strength goes by their elements, their numbers of neighbours and their estimated charges, and a term for triples. For many elements the pairs' strength can change abruptly with the number of neighbours, which put steps of up to 40 meV per atom in the energies of their measured crystals as we scaled the cells. Such steps turned up with Be, Na, Mg, K, Ca, Cr, Mn, Fe, Co, Ni, Rb, Sr, Tc, Ru, Pd, In, Sn, Cs, Ba, Eu, Re, Os, Tl and Pb, though seldom with some of them. Smaller ones, of up to about 7 meV per atom, also turned up with some of the other elements, most often Mo and W."}, "notes": ["The dispersion term of r²SCAN+D4 can change abruptly with an atom's number of neighbours. As we scaled measured crystals' cells, this put steps of up to 14 meV per atom in the energies of some with Sr, and of up to 13 meV per atom in the energies of some with Pb. We didn't check this crystal or its elements' references for such a step. One could make its cell and energy wrong."], "values": {"volume_Å3_per_atom": 14.66, "density_g_per_cm3": 7.77, "formation_energy_eV_per_atom": -1.978, "band_gap_eV": 1.02, "least_direct_gap_eV": 1.02, "magnetic_order": "none"}, "structure": {"cell": {"a": 6, "b": 8.336, "c": 5.862}, "sites": [["Sr", "4c", 0.0493, 0.25, 0.4874], ["Pb", "4a", 0, 0, 0], ["O", "4c", 0.4639, 0.25, 0.5974], ["O", "8d", 0.2042, 0.5512, 0.7012]], "relaxed_in": "r²SCAN+D4", "starting_structure": "a measured one from the Crystallography Open Database", "before_relaxation": {"space_group": "Pnma", "cell": {"a": 5.964, "b": 8.32, "c": 5.86}, "sites": [["Sr", "4c", 0.0453, 0.25, 0.4879], ["Pb", "4a", 0, 0, 0], ["O", "4c", 0.4654, 0.25, 0.6129], ["O", "8d", 0.204, 0.553, 0.7046]]}}, "measured": ["Measured at an unlisted temperature: a = 5.964 Å, b = 8.320 Å and c = 5.860 Å (Zeitschrift für Naturforschung B 30, 277, 1975; COD 2002889). The relaxed volume is 0.8% larger. In the measured cell, the relaxed fractional coordinates put every atom within 0.10 Å of its measured place."], "notes_on_the_results": {"notes": ["Relaxed SrPbO₃: space group Pnma, 20 atoms in the primitive cell, 14.66 Å³ per atom, 7.77 g/cm³", "Neighbours: Sr has 8 O at 2.49 to 2.96 Å [1 more O at 3.47 Å]. Pb has 6 O (4 at 2.17 and 2 at 2.18 Å) [PbO₆ octahedron]. O1 has 2 Pb at 2.17 Å (147° apart) and 2 Sr at 2.49 and 2.57 Å. O2 has 2 Pb at 2.17 and 2.18 Å (149° apart) and 3 Sr (1 at 2.51, 1 at 2.78 and 1 at 2.96 Å). The shortest Sr–Pb distance is 3.42 Å.", "Formation energy: −1.978 eV per atom, from fcc Sr (space group Fm-3m, ferromagnetic in r²SCAN+D4, unlike the real metal; the moments lower it by about 8 meV per atom), fcc Pb (space group Fm-3m) and O₂ molecules.", "Magnetism: no moments survive from a start with parallel spins.", "Band gap (r²SCAN+D4): 1.02 eV, direct, at Γ."]}, "run_times": {"this_calculation": ["r²SCAN+D4 single point, 2 runs (20 atoms): 20 s (36 k-points, spin-polarised) and 24 s (150 k-points) on 4 vCPUs (Intel Xeon).", "r²SCAN+D4 relaxation (20 atoms, 36 k-points, 6 steps): 6 s on 16 vCPUs (AMD EPYC).", "r²SCAN+D4 single point with band energies (20 atoms, 36 k-points, bands at 72 k-points): 8 s on 16 vCPUs (AMD EPYC).", "r²SCAN+D4 single point with band energies (20 atoms, 36 k-points, bands at 18 k-points): 10 s on 4 vCPUs (Intel Xeon).", "Together these used 7.3 vCPU-minutes."]}}